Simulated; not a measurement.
{"formula": "CaAs2O6", "space_group": "P-31m", "property": "Raman spectrum", "method": {"name": "harmonic modes at Γ, from force constants, Born charges and Raman tensors by perturbation theory in r²SCAN, with Placzek's formula for a powder's areas at 532 nm and 300 K, off resonance", "program": "The DFT code, with our own scripts for the modes, their symmetries and their areas", "known_error": "In our tests on 40 insulators, half of 110 measured Raman lines were met within 1.4%, and nine in ten within 7%; the line of largest area was the one that is measured strongest in 8 of 10 crystals (whose spectra we took from memory), and no efficiency was set against a measured one."}, "notes": ["Strongest means of largest area. Widths aren't calculated, and a narrow line may stand taller.", "Only a few kinds of bond are examined in naming a mode's motion, so it may also stretch others.", "The remaining notes are on the crystal's structure and ground state.", "The gap in r²SCAN is typically 20 to 30% too narrow, by our tests."], "values": {"lines_allowed_by_symmetry": 6, "strongest_line_cm-1": 746, "strongest_line_percent_of_area": 81, "strongest_line_efficiency_1e-9_per_cm_per_sr": 230, "total_efficiency_1e-9_per_cm_per_sr": 280, "lines": [{"frequency_cm-1": 277, "symmetry": "Eg", "area_percent_of_strongest": 8, "kinetic_energy_and_motion": "O 99%"}, {"frequency_cm-1": 386, "symmetry": "A1g", "area_percent_of_strongest": 3, "kinetic_energy_and_motion": "O 100%"}, {"frequency_cm-1": 413, "symmetry": "Eg", "area_percent_of_strongest": 3, "kinetic_energy_and_motion": "As 93%"}, {"frequency_cm-1": 519, "symmetry": "Eg", "area_percent_of_strongest": 6, "kinetic_energy_and_motion": "O 96%; stretches As–O"}, {"frequency_cm-1": 746, "symmetry": "A1g", "area_percent_of_strongest": 100, "kinetic_energy_and_motion": "O 100%; stretches As–O"}, {"frequency_cm-1": 758, "symmetry": "Eg", "area_percent_of_strongest": 4, "kinetic_energy_and_motion": "O 98%; stretches As–O"}], "optical_modes_by_where_symmetry_allows_them": {"Raman": "2A1g + 4Eg", "infrared": "3A2u + 4Eu", "neither Raman nor infrared": "A1u + 2A2g"}, "mean_electronic_permittivity": 3.35}, "structure": {"cell": {"a": 4.841, "c": 5.098}, "sites": [["Ca", "1a", 0, 0, 0], ["As", "2d", "1/3", "2/3", 0.5], ["O", "6k", 0.3769, 0, 0.2981]], "relaxed_in": "r²SCAN", "starting_structure": "a calculated one from the Materials Project"}, "ground_state": {"method": "r²SCAN", "program": "dft", "energy_above_hull_meV_per_atom": 0, "magnetic_order": "none"}, "notes_on_the_results": {"notes": ["In the vibration at 746 cm⁻¹, with the largest move of an atom taken as 0.1 Å, the first-order changes of length include +0.06 Å for As–O (1.84 Å long) and −0.09 Å for Ca–O (2.37 Å long).", "A separate calculation of its harmonic spectrum, by frozen waves, found no imaginary mode at its own wavevectors."]}, "run_times": {"this_property": ["r²SCAN DFPT Γ-point phonons, permittivity and Born charges with their ground state (9 atoms, 5×5×5 k-mesh, further k-points of its own for the field's response): 11 s on 16 vCPUs (AMD EPYC).", "r²SCAN DFPT Raman tensors and χ⁽²⁾ with their ground state (9 atoms, 48 k-points, 4×4×4 k-mesh for the density and further k-points of its own for the field's response): 26 s on 16 vCPUs (Intel Xeon).", "Together these used 9.9 vCPU-minutes."]}}